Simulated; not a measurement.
{"formula": "BaBr4", "space_group": "P-1", "property": "electric field gradients and quadrupole couplings", "method": {"name": "r²SCAN+rVV10", "program": "dft", "known_error": "In our tests on 74 crystals, 83 quadrupole couplings of various elements lay typically 10% from the measured ones, and within 25% four times in five, though small ones can be far off."}, "notes": ["The gradients are for atoms at rest. Vzz is the tensor's principal value of largest size. A coupling is the size of eQVzz/h, for the isotope's tabulated quadrupole moment Q (Stone, IAEA, INDC(NDS)-0833, 2021). A site's number counts its element's sites in the structure's order.", "The remaining notes are on the crystal's structure and ground state.", "The gap of a halide in r²SCAN+rVV10 is typically 25 to 35% too narrow, by our tests."], "values": {"sites": {"Ba": {"Vzz_1e21_V_per_m2": 5.51, "asymmetry": 0.57, "isotope": "137Ba", "quadrupole_coupling_size_MHz": 31.4, "highest_NQR_line_MHz": 16.5}, "Br1": {"Vzz_1e21_V_per_m2": 84.2, "asymmetry": 0.07, "Vzz_axis": "towards a neighbouring Br", "isotope": "79Br", "quadrupole_coupling_size_MHz": 629, "highest_NQR_line_MHz": 315}, "Br2": {"Vzz_1e21_V_per_m2": 22.4, "asymmetry": 0.31, "Vzz_axis": "towards a neighbouring Br", "isotope": "79Br", "quadrupole_coupling_size_MHz": 167, "highest_NQR_line_MHz": 84.9}, "Br3": {"Vzz_1e21_V_per_m2": 8.83, "asymmetry": 0.66, "Vzz_axis": "towards a neighbouring Br", "isotope": "79Br", "quadrupole_coupling_size_MHz": 65.9, "highest_NQR_line_MHz": 35.2}, "Br4": {"Vzz_1e21_V_per_m2": 98.7, "asymmetry": 0.07, "Vzz_axis": "towards a neighbouring Br", "isotope": "79Br", "quadrupole_coupling_size_MHz": 737, "highest_NQR_line_MHz": 369}}}, "structure": {"cell": {"a": 5.299, "b": 8.267, "c": 8.009, "alpha": 109.97, "beta": 90.38, "gamma": 94.83}, "sites": [["Ba", "2i", 0.2281, 0.3774, 0.1978], ["Br", "2i", 0.0801, 0.0106, 0.7737], ["Br", "2i", 0.2444, 0.3786, 0.6032], ["Br", "2i", 0.2857, 0.7075, 0.0563], ["Br", "2i", 0.3994, 0.8382, 0.6073]], "relaxed_in": "r²SCAN+rVV10", "starting_structure": "a calculated one from the Alexandria database"}, "ground_state": {"method": "r²SCAN+rVV10", "program": "dft", "energy_above_hull_meV_per_atom": 25, "magnetic_order": "none"}, "notes_on_the_results": {"notes": ["By Löwdin's projections, Br1's p orbital along the axis of Vzz holds 1.21 electrons, and the two across it 1.93 each on average; Br2's p orbital along the axis of Vzz holds 1.67 electrons, and the two across it 1.86 each on average; Br4's p orbital along the axis of Vzz holds 1.12 electrons, and the two across it 1.94 each on average. These counts move charge from anions to cations, so they compare only between sites with like neighbours, and to about 0.03 electron. In our tests such counts followed large changes of a gradient, but not always those of about 10%."]}, "run_times": {"this_property": ["r²SCAN+rVV10 single point with electric field gradients (10 atoms, 128 k-points): 12 s on 16 vCPUs (Intel Xeon).", "r²SCAN+rVV10 single point (10 atoms, 128 k-points): 12 s on 16 vCPUs (Intel Xeon).", "Together these used 6.4 vCPU-minutes."]}}